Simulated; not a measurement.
{"property": "binding energies and charge levels of a defect pair", "host": "cuprite Cu₂O", "formula": "Cu2O", "space_group": "Pn-3m", "defect": "Cl on a site of O next to N on a site of O", "symbol": "Cl_O–N_O", "method": "The defects' values and the gaps are calculated by DFT, and not measured. The main ones are the hybrid HSE06's, with r²SCAN's beside them where those were obtained. The program is the DFT code, a plane-wave PAW code, at 420 eV, with one mean-value k-point in each supercell. In every functional the cell is held at r²SCAN's lattice, and the host's sites and the distances between them are r²SCAN's. At each charge r²SCAN relaxed many starts in the small cell (sites, bonds made or broken, spins and random moves), and the best of those in the main cell. HSE06 then relaxed the best few at the charges that might be stable, with further starts where a carrier might settle on one atom. Charged cells have Kumagai and Oba's correction (Phys. Rev. B 89, 195205), by our own code, with the static permittivity. Band edges are the perfect crystal's in the same functional, a hybrid's from a coarse mesh plus r²SCAN's change to a fine one, and they aren't shifted to the measured gap. As a check of the size, r²SCAN's lowest structures were relaxed again in the large cell. There is no spin–orbit coupling, dispersion term or vibrational energy. Each run's spin is collinear and fixed. Open shells with no net spin were tried only on dangling bonds in a covalent crystal, or where some moments had turned over by themselves. Holes on separate anions were mostly tried only with parallel spins, so their net spin is undecided.", "known_error": "Against 60 measured levels of pairs, most of them in Si and none a deep one in an oxide, this method's HSE06 missed by 0.09 eV on average and by at most 0.42, so close levels or spins may be in the wrong order, and 14 of the 60 came out metastable or at or beyond a band's edge. Against 18 measured binding energies HSE06 missed by 0.21 eV on average and by at most 0.74, nearly always binding too strongly. Other functionals' values weren't checked against measurements. Levels in wide-gap oxides and nitrides are probably less sure, since they move with the share of exact exchange. The large cell moved about 95% of r²SCAN's levels and bindings by 0.09 eV or less, though it tends to move a layered host's further. Searching 61 defects again, with three times the random moves, found a lower state in HSE06 for 5 of them, by 0.2 to 0.5 eV, and at 7 of 183 stable charges.", "definitions": "The two parts are nearest neighbours of their kinds of site, except where an atom has left its site and joins them, and an interstitial lies beside its partner or on an atom beside it. A binding energy is the separate parts' energy less the pair's, so it's positive where they attract. At a fixed charge the parts share it in the cheapest way that their counted states allow, which may leave a hole (h⁺) or an electron (e⁻) to the crystal. At a given Fermi level each has its own stable charge, and electrons come and go at that level. A neutral defect is the lowest of its neutral state and its charged ones with their carriers given to the crystal, at the band's edge or self-trapped. Each charge has the lowest sites, shape and spin that were found for it, so a level may join states on unlike sites. Levels are thermodynamic. Stable charges, structures and unlabelled values are HSE06's. A level at or just beyond an edge is of a localised state, and may lie inside the real gap, above all where HSE06's is too narrow. Another functional's values are for the same charges, from its own valence band, and may lie outside its own gap. They're left out where no such state was obtained in it, or its lowest isn't counted. A state isn't counted if a carrier has over 30% of its weight spread on the far half of the atoms, so shallow, hydrogen-like levels are missing, and such a donor or acceptor shows as charged across the gap. Nor is one in which the host breaks down at an extreme charge, by joining its anions with more holes than the parts bring or by further atoms leaving their sites, though most that have a milder charge's shape do count, as do most pairs with v_O at +2. Such states weren't searched in full. A state's energy is its cell's less the perfect cell's, with its electrons exchanged at the valence band's top and no reservoir for its atoms. Its nearest atoms are in Å from its middle. An atom's moment is the spin in its share of the cell, which can be a neighbour's dangling bond's. A small v is a vacancy.", "notes_with_values_in_HSE06_unless_they_name_another_method": ["Some of these results are doubtful; see the notes after them."], "band_gap_eV": {"HSE06": 2.03, "r2SCAN": 0.79}, "binding_energies": {"at_fixed_charge": [{"reaction": "Cl_O(+1) + N_O(0) → Cl_O–N_O(+1)", "binding_eV": {"HSE06": 0.55}}, {"reaction": "Cl_O(+1) + N_O(-1) → Cl_O–N_O(0)", "binding_eV": {"HSE06": 1.05, "r2SCAN": 1.06, "r2SCAN_in_the_large_cell": 1.06}}, {"reaction": "Cl_O(0) + N_O(-1) → Cl_O–N_O(-1)", "binding_eV": {"HSE06": 0.69, "r2SCAN": 0.49, "r2SCAN_in_the_large_cell": 0.48}}], "by_fermi_level_in_HSE06": [{"fermi_level": "the valence band's top", "reaction": "Cl_O(+1) + N_O(+1) + e⁻ → Cl_O–N_O(+1)", "binding_eV": {"HSE06": 0.5}}, {"fermi_level": "mid-gap", "reaction": "Cl_O(+1) + N_O(-1) → Cl_O–N_O(0)", "binding_eV": {"HSE06": 1.05}}, {"fermi_level": "the conduction band's bottom", "reaction": "Cl_O(-1) + N_O(-1) → Cl_O–N_O(-1) + e⁻", "doubt": "Undecided, since in HSE06 it would move by +0.3 eV with the rearranged states that aren't counted.", "binding_eV": {"HSE06": -0.2}}], "between_neutral_defects_in_HSE06": {"binding_eV": {"HSE06": 1.82}, "with_their_carriers_in_the_crystal": []}}, "stable_charges_in_HSE06": [1, 0, -1], "charge_transition_levels": [{"transition": "(+1/0)", "above_valence_band_eV": {"HSE06": 0.12}, "below_conduction_band_in_HSE06_eV": 1.91}, {"transition": "(0/-1)", "above_valence_band_eV": {"HSE06": 1.75, "r2SCAN": 0.59, "r2SCAN_in_the_large_cell": 0.57}, "below_conduction_band_in_HSE06_eV": 0.28}], "parts_alone": {"Cl_O": {"stable_charges_in_HSE06": [1, -1], "charge_transition_levels": [{"transition": "(+1/-1)", "above_valence_band_eV": {"HSE06": 1.27, "r2SCAN": 0.21, "r2SCAN_in_the_large_cell": 0.27}, "below_conduction_band_in_HSE06_eV": 0.76}], "levels_of_metastable_charges_between": [{"transition": "(+1/0)", "above_valence_band_eV": {"HSE06": 1.39, "r2SCAN": 0.02, "r2SCAN_in_the_large_cell": -0.01}, "below_conduction_band_in_HSE06_eV": 0.64}, {"transition": "(0/-1)", "above_valence_band_eV": {"HSE06": 1.14, "r2SCAN": 0.4, "r2SCAN_in_the_large_cell": 0.55}, "below_conduction_band_in_HSE06_eV": 0.89}]}, "N_O": {"stable_charges_in_HSE06": [1, 0, -1], "charge_transition_levels": [{"transition": "(+1/0)", "above_valence_band_eV": {"HSE06": 0.04}, "below_conduction_band_in_HSE06_eV": 1.99}, {"transition": "(0/-1)", "above_valence_band_eV": {"HSE06": 0.62, "r2SCAN": 0.25, "r2SCAN_in_the_large_cell": 0.23}, "below_conduction_band_in_HSE06_eV": 1.41}]}}, "states": [{"method": "HSE06", "charge": 1, "stable_for_fermi_levels_eV": [0.0, 0.12], "net_spin_μB": 1, "structure": "One Cu lies between the sites, with 1 O at 1.87 Å, 1 N at 1.90 Å and 5 Cu at 2.38 to 2.51 Å. One N lies on a 4-fold site of O, with 5 Cu at 1.82 to 1.90 Å. One Cl lies 0.43 Å from a 4-fold site of O, with 3 Cu at 2.14 to 2.16 Å. A 2-fold site of Cu is empty, 1.78 Å from the Cu, 3.38 Å from the N and 1.41 Å from the Cl. Its largest moments, in μB, are 0.16 on Cu, 0.10 on N and 0.10 on Cu.", "energy_eV": {"HSE06": -330.051}, "of_which_Kumagai_Oba_correction_eV": 0.24, "nearest_atoms": ["Cu -0.79 -0.44 0.40", "N -2.03 0.59 -0.61", "Cl 1.83 0.32 -0.30", "Cu -3.14 1.62 -1.62", "Cu -1.21 -0.39 -1.94", "Cu -3.30 -0.38 0.36", "Cu -1.22 1.96 0.36", "O -0.10 -1.67 1.64", "Cu 3.16 -0.62 -1.69", "Cu 3.12 1.73 0.67", "Cu 0.93 1.75 -1.64", "Cu -1.10 -0.64 2.81", "Cu -1.13 -2.87 0.64"], "next_state_found": {"method": "HSE06", "higher_by_eV": {"HSE06": 0.28}, "net_spin_μB": 1, "structure": "One Cu lies between the sites, with 1 O at 1.91 Å, 1 N at 1.95 Å, 3 Cu at 2.38 to 2.43 Å and 1 Cl at 2.46 Å. One Cl lies on a 4-fold site of O, with 4 Cu at 2.12 to 2.46 Å. One N lies 0.41 Å from a 4-fold site of O, with 5 Cu at 1.83 to 1.95 Å. A 2-fold site of Cu is empty, 1.36 Å from the Cu, 1.64 Å from the Cl and 3.11 Å from the N. Its largest moments, in μB, are 0.13 on N, 0.13 on Cu, 0.10 on Cu and 0.10 on Cu."}}, {"method": "HSE06", "charge": 0, "stable_for_fermi_levels_eV": [0.12, 1.75], "net_spin_μB": 0, "structure": "One N lies on a 4-fold site of O, with 5 Cu at 1.82 to 1.91 Å. One Cl lies 0.47 Å from a 4-fold site of O, with 4 Cu at 2.13 to 2.79 Å. One Cu lies between the sites, with 1 O at 1.88 Å, 1 N at 1.91 Å, 5 Cu at 2.41 to 2.49 Å and 1 Cl at 2.79 Å. A 2-fold site of Cu is empty, 3.37 Å from the N, 1.37 Å from the Cl and 1.77 Å from the Cu.", "energy_eV": {"HSE06": -329.93}, "of_which_Kumagai_Oba_correction_eV": 0, "nearest_atoms": ["N 2.02 -0.61 -0.61", "Cl -1.81 -0.29 -0.30", "Cu 0.78 0.41 0.44", "Cu 3.13 -1.63 -1.62", "Cu 1.20 0.39 -1.95", "Cu 1.22 -1.96 0.39", "Cu 3.27 0.37 0.36", "O 0.10 1.64 1.68", "Cu -3.13 0.62 -1.72", "Cu -3.13 -1.68 0.64", "Cu -0.79 -1.64 -1.65", "Cu 1.08 2.83 0.64", "Cu 1.13 0.63 2.86"], "next_state_found": {"method": "HSE06", "higher_by_eV": {"HSE06": 0.25}, "net_spin_μB": 0, "structure": "One Cu lies between the sites, with 1 O at 1.91 Å, 1 N at 1.99 Å, 3 Cu at 2.37 to 2.43 Å and 1 Cl at 2.50 Å. One N lies 0.43 Å from a 4-fold site of O, with 5 Cu at 1.82 to 1.99 Å. One Cl lies 0.30 Å from a 4-fold site of O, with 4 Cu at 2.11 to 2.50 Å. A 2-fold site of Cu is empty, 1.29 Å from the Cu, 3.09 Å from the N and 1.70 Å from the Cl."}}, {"method": "HSE06", "charge": -1, "stable_for_fermi_levels_eV": [1.75, 2.03], "net_spin_μB": 1, "structure": "One N lies on a 4-fold site of O, with 5 Cu at 1.83 to 1.98 Å. One Cl lies 0.90 Å from a 2-fold site of Cu, with 6 Cu at 2.35 to 2.99 Å. One Cu lies between the sites, with 1 O at 1.97 Å, 1 N at 1.98 Å, 1 Cl at 2.41 Å and 4 Cu at 2.41 to 2.51 Å. A 4-fold site of O is empty, 4.01 Å from the N, 1.16 Å from the Cl and 3.01 Å from the Cu. Of the host's other atoms, these have drawn together: Cu–Cu from 3.00 to 2.46 Å, Cu–Cu from 3.00 to 2.45 Å and Cu–Cu from 3.00 to 2.50 Å. No atom near it has a moment of 0.1 μB.", "energy_eV": {"HSE06": -328.176}, "of_which_Kumagai_Oba_correction_eV": 0.113, "nearest_atoms": ["N 2.29 -0.43 -0.43", "Cl -1.48 0.32 0.34", "Cu 0.91 0.59 0.55", "Cu -2.67 -1.70 0.08", "Cu -2.66 0.06 -1.70", "Cu 3.42 -1.47 -1.43", "Cu 3.51 0.54 0.55", "Cu 1.48 -1.78 0.53", "Cu 1.47 0.52 -1.79", "Cu -1.03 -1.76 -1.76", "O 0.59 1.96 1.93", "Cu 1.50 0.73 2.96", "Cu 1.57 3.00 0.77"], "next_state_found": {"method": "HSE06", "higher_by_eV": {"HSE06": 0.7}, "net_spin_μB": 1, "structure": "One Cu lies between the sites, with 1 O at 2.01 Å, 1 N at 2.03 Å, 1 Cl at 2.19 Å and 3 Cu at 2.49 to 2.54 Å. One O lies between the sites, with 4 Cu at 1.87 to 2.26 Å. One Cl lies 0.94 Å from a 2-fold site of Cu, with 5 Cu at 2.19 to 2.70 Å. One N lies 0.59 Å from a 4-fold site of O, with 6 Cu at 1.87 to 2.13 Å. A 4-fold site of O is empty, 2.66 Å from the Cu, 1.48 Å from the O and 1.46 Å from the Cl. A 4-fold site of O is empty, 6.19 Å from the Cu, 2.58 Å from the O and 4.99 Å from the Cl. The two empty sites are 3.68 Å apart. Of the host's other atoms, these have drawn together: Cu–Cu from 3.00 to 2.52 Å, Cu–Cu from 3.00 to 2.52 Å, Cu–Cu from 3.00 to 2.46 Å, Cu–Cu from 3.00 to 2.47 Å and Cu–Cu from 3.00 to 2.46 Å, and 1 more pairs. Its largest moments, in μB, are 0.47 on Cu and 0.12 on Cu."}}], "search": {"charges_tried": [-2, -1, 0, 1, 2], "r2SCAN_relaxations_in_the_small_cell": 342, "r2SCAN_relaxations_in_the_main_cell": 35, "HSE06_relaxations": 15}, "host_crystal": {"lattice": "relaxed in r²SCAN", "primitive_cell_Å": ["4.2457 0.0000 0.0000", "0.0000 4.2457 0.0000", "0.0000 0.0000 4.2457"], "atoms_Å": ["Cu 0.0000 0.0000 0.0000", "Cu 0.0000 2.1228 2.1228", "Cu 2.1228 2.1228 0.0000", "Cu 2.1228 0.0000 2.1228", "O 1.0614 1.0614 1.0614", "O 3.1842 3.1842 3.1842"], "static_permittivity_in_r2SCAN_xx_yy_zz": [9.2, 9.2, 9.2], "supercells": {"small": {"atoms": 72, "nearest_image_Å": 10.4}, "main": {"atoms": 120, "nearest_image_Å": 12.7, "matrix": [[-2, 1, 2], [2, -2, 1], [2, 1, 2]], "k_point": [0.23, -0.23, 0.25]}, "large": {"atoms": 240, "nearest_image_Å": 15.9}}}, "notes_on_the_results": {"notes_with_values_in_HSE06_unless_they_name_another_method": ["Cl_O–N_O(-1) has rearranged so that the Cl lies 0.90 Å from a site of Cu, so its binding and levels aren't those of a plain pair on nearest sites.", "In HSE06, for Fermi levels from 1.73 to 2.03 eV, the atoms of Cl_O–N_O are lowest at the charge -2, by up to 0.32 eV, with an atom on or near another's site. That is taken as another defect and isn't counted, so the charges that are given as stable there are only metastable. There: One N lies on a 4-fold site of O, with 5 Cu at 1.83 to 2.01 Å. One Cl lies 0.80 Å from a 2-fold site of Cu, with 5 Cu at 2.27 to 2.66 Å. One Cu lies between the sites, with 1 N at 2.01 Å, 1 O at 2.07 Å, 1 Cl at 2.27 Å and 5 Cu at 2.40 to 2.68 Å. A 4-fold site of O is empty, 4.00 Å from the N, 1.53 Å from the Cl and 2.93 Å from the Cu. Of the host's other atoms, these have drawn together: Cu–Cu from 3.00 to 2.40 Å, Cu–Cu from 3.00 to 2.39 Å and Cu–Cu from 3.00 to 2.41 Å.", "Cl_O(-1) has more of the host's atoms off their sites than at +1, so its further carriers may be held by the rearranged host as much as by the defect."]}, "run_times": ["search of many r²SCAN relaxations, four at a time, in the small cell, 8 runs (72 atoms): 1,452 to 2,625 s each on 16 vCPUs (AMD EPYC, Intel Xeon).", "r²SCAN relaxation, in the main cell, 36 runs: 57 to 375 s each on 8 vCPUs (AMD EPYC, Intel Xeon).", "HSE06 band edges, in the primitive cell (6 atoms): 10 s on 32 vCPUs (AMD EPYC).", "r²SCAN band edges, in the primitive cell, 2 runs (6 atoms): 4 to 7 s each on 32 vCPUs (AMD EPYC).", "HSE06 relaxation, in the main cell, 16 runs: 5 to 20 s each on one H100.", "r²SCAN relaxation, in the large cell, 4 runs: 5 to 11 s each on one H100."]}